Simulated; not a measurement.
{"formula": "Ca3Pt4As4", "space_group": "Pmmm", "property": "relaxed structure and formation energy", "method": {"name": "r²SCAN", "program": "our DFT code", "known_error": "On compounds other than oxides and halides in our tests, it missed measured formation enthalpies by 0.06 eV per atom and volumes by 1.6% on average. Its competing phases and elements may have used any of our builds. Put on one zero, their energies agreed within 0.13 meV per atom in nine of ten, but about one magnetic run in fifty ended in another state."}, "notes": ["A learned potential took the relaxation's first steps, and DFT finished it. No distortion of lower symmetry was looked for, except any that an order of spins or orbitals brings, so the crystal may be unstable against one.", "The values with spin–orbit coupling rest on a further run, with no atom moved. All the others leave it out. In our tests on six compounds, our DFT code and VASP differed by 0.01 eV per atom on average in the coupling's effect on the formation energy.", "The hull is built from a list of measured and predicted phases of these elements, in the same method. Most of those were relaxed by a learned potential and then loosely by DFT, which in a few left the potential's cell as it was.", "In our tests the cohesive energies of 22 transition metals missed by 0.4 eV per atom on average, and a compound carries its elements' errors in proportion.", "The states at the Fermi level are averaged over about 0.1 eV.", "A label such as Ca1 counts that element's sites, in the structure's order.", "The formation energy is relative to fcc Ca, fcc Pt and black As (not its usual form).", "Our list of phases has no other structure of this formula, so none was compared."], "values": {"formation_energy_eV_per_atom": -0.991, "energy_above_hull_meV_per_atom": 52, "cohesive_energy_eV_per_atom": 4.67, "band_gap_eV": 0.0, "states_at_fermi_level_per_eV_per_atom": 0.47, "unenhanced_sommerfeld_coefficient_mJ_per_K2_per_mol_of_atoms": 1.11, "density_g_per_cm3": 9.04, "volume_Å3_per_atom": 20.04, "magnetic_order": "none", "formation_energy_with_spin_orbit_eV_per_atom": -0.968, "band_gap_with_spin_orbit_eV": 0.0, "states_at_fermi_level_with_spin_orbit_per_eV_per_atom": 0.48, "dimensions_of_bonding": 3, "is_polar": false, "nearest_neighbours_Å": {"Pt–As": 2.4, "Ca–As": 3.13, "Ca–Pt": 3.13}, "neighbours": {"Ca1": "4 Pt at 3.13 Å and 8 As at 3.22 Å", "Ca2": "6 As (4 at 3.13 and 2 at 3.24 Å) and 8 Pt (2 at 3.26, 4 at 3.28 and 2 at 3.30 Å) [CaAs₆ trigonal prism]", "Pt1": "4 As at 2.55 Å, 4 Pt at 2.96 Å and 4 Ca at 3.30 Å", "Pt2": "4 As at 2.62 Å, 4 Pt at 2.96 Å and 4 Ca at 3.26 Å", "Pt3": "3 As (2 at 2.40 and 1 at 2.41 Å) and 2 Ca at 3.13 Å [PtAs₃ trigonal plane]", "As1": "5 Pt (1 at 2.41, 2 at 2.55 and 2 at 2.62 Å) and 4 Ca at 3.13 Å", "As2": "2 Pt at 2.40 Å, 1 As at 2.51 Å and 6 Ca (4 at 3.22 and 2 at 3.24 Å)"}, "lowest_mixture_of_other_formulas": [{"formula": "CaPtAs", "space_group": "I4_1md", "share_of_atoms": 0.682, "formation_energy_eV_per_atom": -1.153, "structure_is_from": "Alexandria"}, {"formula": "CaPt4As6", "space_group": "C2/c", "share_of_atoms": 0.25, "formation_energy_eV_per_atom": -0.748, "structure_is_by_analogy": true}, {"formula": "CaPt2", "space_group": "Fd-3m", "share_of_atoms": 0.068, "formation_energy_eV_per_atom": -1.024, "structure_is_from": "the Materials Project"}], "energy_above_that_mixture_meV_per_atom": 52}, "structure": {"cell": {"a": 4.114, "b": 4.268, "c": 12.557}, "sites": [["Ca", "1a", 0, 0, 0], ["Ca", "2r", 0, 0.5, 0.2991], ["Pt", "1c", 0, 0, 0.5], ["Pt", "1h", 0.5, 0.5, 0.5], ["Pt", "2s", 0.5, 0, 0.1878], ["As", "2s", 0.5, 0, 0.3794], ["As", "2t", 0.5, 0.5, 0.0999]], "relaxed_in": "r²SCAN", "before_relaxation": {"source": "a calculated one from the Open Quantum Materials Database", "space_group": "Pmmm", "cell": {"a": 4.111, "b": 4.302, "c": 12.657}, "sites": [["Ca", "1a", 0, 0, 0], ["Ca", "2r", 0, 0.5, 0.2995], ["Pt", "1c", 0, 0, 0.5], ["Pt", "1h", 0.5, 0.5, 0.5], ["Pt", "2s", 0.5, 0, 0.1876], ["As", "2s", 0.5, 0, 0.3789], ["As", "2t", 0.5, 0.5, 0.0997]]}}, "notes_on_the_results": {"notes": ["Through its 8 As, Ca1 shares faces with 4 Ca, edges with 8 Ca and 4 Pt, and corners with 8 Ca and 8 Pt. Through its 6 As, Ca2 shares faces with 2 Ca, edges with 4 Ca and 8 Pt, and corners with 8 Ca (Ca–As–Ca 135 to 142°) and 8 Pt. Through their 4 As, Pt1 and Pt2 each share edges with 4 Ca and 6 Pt, and corners with 8 Ca and 4 Pt (Pt–As–Pt 125 to 126°). Through its 3 As, Pt3 shares edges with 6 Ca, and corners with 4 Ca and 6 Pt (Pt–As–Pt 125 to 126°).", "No lower state came from starting with parallel or opposed spins."]}, "run_times": {"relaxation_and_ground_state": ["The learned potential PET-MAD, first guess at the structure, which DFT may not use (11 atoms): 8 s on 4 vCPUs (Intel Xeon).", "Our DFT code, r²SCAN single point, 7 runs (11 atoms): from 13 s (144 k-points, light settings) to 30 s (144 k-points, spin-polarised, light settings) on 4 vCPUs (AMD EPYC), summing to 2.8 min.", "Our DFT code, r²SCAN single point, 4 runs (22 atoms, 72 k-points, spin-polarised, light settings): 21 to 65 s each on 16 vCPUs (AMD EPYC), summing to 3.1 min.", "Our DFT code, r²SCAN relaxation, 2 runs (11 atoms): 12 s (196 k-points, 6 steps) and 16 s (420 k-points, 4 steps) on 16 vCPUs (AMD EPYC).", "Our DFT code, r²SCAN single point with band energies (11 atoms, 196 k-points, bands at 207 k-points): 12 s on 16 vCPUs (AMD EPYC).", "Our DFT code, r²SCAN single point with density of states (11 atoms, 96 k-points, 768-point k-mesh for the density of states): 13 s on 16 vCPUs (AMD EPYC).", "Our DFT code, r²SCAN+SOC single point with density of states (11 atoms, 96 k-points, 768-point k-mesh for the density of states): 53 s on 16 vCPUs (AMD EPYC).", "Together these used 89 vCPU-minutes."]}}